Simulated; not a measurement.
{"formula": "CaNb2O6", "space_group": "Pbcn", "property": "the electronic and static permittivities, Born charges and optical vibrations at Γ", "method": {"name": "the dielectric response, starting from the crystal as relaxed in HSE06+D3", "program": "our DFT code", "run_in": "HSE06+D3", "by_quantity": ["birefringence: HSE06+D3, of the electrons alone, at long wavelengths; in size", "refractive index: HSE06+D3, of the electrons alone, at long wavelengths"], "in_general": "Perturbation theory gives the electronic permittivity and, except in most magnets, the Born charges. Where it can't take the ground state's functional, another stands in. Harmonic vibrations give the ions' part. Against measurements, r²SCAN's electronic permittivity was typically 5% off (HSE06's 2%), at worst 31% high or 66% low, and the top frequency 3%. Across 120 crystals, r²SCAN's static permittivity was typically 4% off below 20, and 21% above. Our DFT code gives the electrons' response and force constants. A repeat uses VASP. Our own scripts take slopes where runs give only forces or Berry phases, impose symmetry and sum rules, find the modes, and apply Gonze and Lee's formulas.", "caveats": ["Our DFT code calculated the response to a field and the vibrations at Γ by perturbation theory in HSE06+D3, for the relaxed crystal. The force constants come from a coarser k-mesh than usual, and are corrected by the change that r²SCAN shows between the two. The field's k-mesh was a little too coarse. So the response is corrected by two thirds of the change that r²SCAN shows from that mesh to a converged one, since HSE06's electronic permittivity changed by about that share in our tests."]}, "structure": {"cell": {"a": 14.882, "b": 5.693, "c": 5.172}, "sites": [["Ca", "4c", 0, 0.225, 0.25], ["Nb", "8d", 0.165, 0.3135, 0.6972], ["O", "8d", 0.089, 0.0954, 0.5928], ["O", "8d", 0.0987, 0.4321, 0.986], ["O", "8d", 0.2425, 0.3621, 0.3725]], "relaxed_in": "HSE06+D3", "starting_structure": "a measured one from the Crystallography Open Database"}, "values": {"electronic_permittivity": 4.13, "static_permittivity": 17.7, "refractive_index": 2.033, "birefringence": 0.094, "lowest_optical_vibration_at_Γ_in_cm⁻¹": 62, "highest_vibration_at_Γ_without_the_longitudinal_shift_in_cm⁻¹": 947, "highest_vibration_at_Γ_with_the_longitudinal_shift_in_cm⁻¹": 947}, "notes_on_the_results": {"notes": ["Our DFT code calculated the response to a field and the vibrations at Γ by perturbation theory in HSE06+D3, for the relaxed crystal. The force constants come from a coarser k-mesh than usual, and are corrected by the change that r²SCAN shows between the two. The field's k-mesh was a little too coarse. So the response is corrected by two thirds of the change that r²SCAN shows from that mesh to a converged one, since HSE06's electronic permittivity changed by about that share in our tests. Uncorrected, its mean is 4.12.", "Electronic permittivity ε∞, with the ions held: 3.99 along a, 4.03 along b and 4.38 along c, with a mean of 4.13. Well below the gap and above the vibrations, the mean gives a refractive index of 2.033, and the birefringence is 0.094.", "Born charges in e, as means over directions: Ca +2.86 (principal values +2.46, +2.49 and +3.65), Nb +5.71 (principal values +4.72, +5.81 and +6.58), O1 −2.11 (principal values −3.76, −1.46 and −1.10), O2 −2.52 (principal values −4.09, −2.12 and −1.33), O3 −2.51 (principal values −4.42, −2.23 and −0.88).", "Static permittivity, with the ions free and the cell held: 16.7 along a, 15.3 along b and 21.2 along c, with a mean of 17.7. Of the 13.6 that the ions add to the mean, 2.02 comes from the vibration at 257 cm⁻¹ (kinetic energy 51% O and 42% Nb), 1.49 from that at 279 cm⁻¹ (76% O and 21% Nb) and 1.43 from that at 137 cm⁻¹ (60% O and 37% Ca). The lowest vibration that adds 0.1 or more is at 111 cm⁻¹ (43% O, 36% Nb and 21% Ca), and adds 0.33. The polar vibrations' mean frequency, weighted by what each adds and taken over inverse squares, is 228 cm⁻¹.", "Optical vibrations at Γ, without the longitudinal shift, run from 62 to 947 cm⁻¹, and number 105. The lowest one's kinetic energy is 66% Nb and 33% O, and the highest one's 85% O and 15% Nb. With the field that a long polar wave brings, the polar vibrations reach 945 cm⁻¹ at most, so the highest frequency is still the 947 of one that isn't polar."]}, "run_times": {"this_calculation": ["Our DFT code, HSE06+D3 DFPT Γ-point phonons with their ground state (36 atoms, 12 k-points): 27 min on 32 vCPUs (AMD EPYC).", "Our DFT code, r²SCAN DFPT Γ-point phonons with their ground state, 2 runs (36 atoms): 6.9 min (24 k-points) and 12 min (12 k-points) on 16 vCPUs.", "Our DFT code, HSE06 single point (36 atoms, 9 k-points): 68 s on 16 vCPUs (AMD EPYC).", "Our DFT code, HSE06 DFPT permittivity and Born charges with their ground state (36 atoms, 9 k-points): 9.8 min on 16 vCPUs (AMD EPYC).", "Our DFT code, r²SCAN DFPT permittivity and Born charges with their ground state, 2 runs (36 atoms): 85 s (9 k-points) and 5.0 min (24 k-points, 96-point k-mesh for the field's response in a reduced basis) on 16 vCPUs.", "Together these used 24 vCPU-hours."]}}